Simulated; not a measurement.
{"formula": "La2MgIr4P3", "space_group": "P-4m2", "property": "electric field gradients and quadrupole couplings", "method": {"name": "r²SCAN", "program": "dft", "known_error": "These runs use's own PAW data, which differ from the ground state's."}, "notes": ["The gradients are for atoms at rest. Vzz is the tensor's principal value of largest size. A coupling is the size of eQVzz/h, for the isotope's tabulated quadrupole moment Q (Stone, IAEA, INDC(NDS)-0833, 2021). A site's number counts its element's sites in the structure's order.", "Spin–orbit coupling is left out, which can move the gradients at and beside Ir. In our tests it moved some heavy elements' by next to nothing, and Bi's in Bi₂Se₃ by over half."], "caution": "Some of these results are doubtful; see the notes after them.", "values": {"sites": {"La": {"Vzz_1e21_V_per_m2": 7.84, "asymmetry": 0.13, "isotope": "139La", "quadrupole_coupling_size_MHz": 39.1, "highest_NQR_line_MHz": 8.35}, "Mg": {"Vzz_1e21_V_per_m2": -0.84, "asymmetry": 0.0, "isotope": "25Mg", "quadrupole_coupling_size_MHz": 4.02, "highest_NQR_line_MHz": 1.21}, "Ir1": {"Vzz_1e21_V_per_m2": -9.58, "asymmetry": 0.0, "Vzz_axis": "along c", "isotope": "191Ir", "quadrupole_coupling_size_MHz": 189, "highest_NQR_line_MHz": 94.6}, "Ir2": {"Vzz_1e21_V_per_m2": -8.47, "asymmetry": 0.0, "Vzz_axis": "along c", "isotope": "191Ir", "quadrupole_coupling_size_MHz": 167, "highest_NQR_line_MHz": 83.6}, "Ir3": {"Vzz_1e21_V_per_m2": 38.5, "asymmetry": 0.26, "Vzz_axis": "at right angles to c", "isotope": "191Ir", "quadrupole_coupling_size_MHz": 760, "highest_NQR_line_MHz": 385}, "P1": {"Vzz_1e21_V_per_m2": 0.66, "asymmetry": 0.0}, "P2": {"Vzz_1e21_V_per_m2": -2.4, "asymmetry": 0.34}}}, "structure": {"cell": {"a": 4.066, "c": 10.59}, "sites": [["La", "2g", 0, 0.5, 0.2535], ["Mg", "1a", 0, 0, 0], ["Ir", "1c", 0.5, 0.5, 0.5], ["Ir", "1d", 0, 0, 0.5], ["Ir", "2g", 0, 0.5, 0.8458], ["P", "1b", 0.5, 0.5, 0], ["P", "2g", 0, 0.5, 0.6275]], "relaxed_in": "r²SCAN", "starting_structure": "a calculated one from the Alexandria database"}, "ground_state": {"method": "r²SCAN", "program": "dft", "energy_above_hull_meV_per_atom": 73, "magnetic_order": "none"}, "notes_on_the_results": {"notes": ["By Löwdin's projections in the DFT code, Ir1's d orbitals hold 8.05 electrons, and dxy + dx²−y² − (dxz + dyz)/2 − dz² is −0.22, with z along the axis of Vzz; Ir2's d orbitals hold 8.02 electrons, and dxy + dx²−y² − (dxz + dyz)/2 − dz² is −0.13, with z along the axis of Vzz; Ir3's d orbitals hold 8.27 electrons, and dxy + dx²−y² − (dxz + dyz)/2 − dz² is −0.10, with z along the axis of Vzz. These counts move charge from anions to cations, so they compare only between sites with like neighbours, and to about 0.03 electron. A positive imbalance makes Vzz more positive, but uneven p orbitals, which aren't counted, often outweigh it.", "The gradient at Ir1, Ir2 and Ir3 is less sure than the known error says.", "At La, Mg, P1 and P2, a coarser mesh of k-points may change the gradient by up to a quarter, or by 0.04 × 10²¹ V/m² where it is small."]}, "run_times": {"this_property": ["r²SCAN single point with electric field gradients (10 atoms, 2,250 k-points): 4.2 min on 4 vCPUs (Intel Xeon).", "r²SCAN single point with electric field gradients on a coarser k-mesh as a check (10 atoms, 1,024 k-points): 76 s on 4 vCPUs (Intel Xeon).", "r²SCAN single point (10 atoms, 486 k-points): 35 s on 4 vCPUs (AMD EPYC).", "Together these used 24 vCPU-minutes."]}}